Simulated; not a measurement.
{"material": "amorphous ZrSiO₄", "nominal_atomic_percent": {"O": 66.67, "Si": 16.67, "Zr": 16.67}, "how_its_cells_were_made": "The learned potential PET-MAD-S 1.6 cooled 6 melts of about 102 atoms (starting temperature 4000 to 4100 K) at 88 to 91 K/ps, with its pressure corrected to DFT's, to 45% of their starting temperature, and then to 300 K in a few ps. VASP, in r²SCAN+rVV10 without spin, then relaxed each glass's atoms and volume at 0 K. Springs kept the hot anions from pairing. So fast a quench leaves more disorder than a real glass has, and the composition may really crystallise or unmix.", "cell": "Number 5 of 6. One cell's values scatter about the glass's.", "atoms_in_the_cell": {"O": 68, "Si": 17, "Zr": 17}, "structure": {"method": "A learned potential's quench, last relaxed in r²SCAN+rVV10 by our DFT code.", "cubic_cell_side_angstrom": 11.076, "positions_angstrom": {"O": [[3.57, 9.97, 10.9], [8.9, 2.49, 0.86], [0.15, 3.86, 10.82], [4.0, 1.93, 10.1], [1.76, 8.3, 8.52], [6.37, 4.77, 4.08], [1.46, 2.43, 6.12], [5.84, 0.94, 5.75], [7.11, 10.0, 7.22], [4.5, 8.32, 8.84], [2.19, 4.74, 5.22], [4.53, 4.53, 10.51], [1.48, 6.31, 10.09], [2.29, 9.86, 3.31], [10.37, 10.99, 1.92], [10.3, 6.94, 5.48], [6.11, 6.81, 0.02], [4.31, 0.41, 2.8], [2.24, 6.04, 7.46], [3.54, 8.58, 6.55], [8.64, 8.34, 1.78], [0.88, 1.62, 9.67], [8.39, 7.69, 7.43], [10.36, 3.28, 8.32], [6.56, 9.64, 9.67], [7.64, 4.66, 1.68], [1.85, 3.82, 8.79], [6.32, 7.13, 2.96], [8.46, 0.36, 9.19], [10.58, 4.22, 5.39], [6.22, 3.14, 7.15], [0.97, 9.8, 5.71], [0.01, 3.61, 2.38], [8.74, 7.29, 10.07], [4.06, 6.17, 3.95], [2.85, 10.57, 8.24], [10.78, 6.56, 8.16], [9.26, 9.74, 5.32], [4.68, 9.09, 3.93], [8.57, 1.43, 6.3], [3.78, 2.01, 7.15], [1.62, 5.44, 1.38], [0.06, 8.95, 3.29], [10.1, 5.8, 1.15], [0.77, 10.42, 10.61], [4.27, 2.65, 1.42], [10.82, 1.84, 4.36], [3.36, 0.02, 5.23], [4.37, 4.95, 6.57], [5.04, 5.17, 1.81], [7.2, 9.38, 3.97], [1.87, 7.53, 4.65], [2.27, 0.8, 1.22], [5.75, 7.06, 6.07], [0.05, 0.69, 7.35], [5.9, 0.86, 8.41], [6.71, 6.02, 8.29], [8.83, 5.55, 3.88], [3.65, 6.94, 0.36], [10.36, 9.4, 8.43], [1.42, 8.12, 1.03], [8.29, 2.96, 3.63], [8.29, 4.67, 10.3], [8.39, 0.43, 3.47], [5.84, 9.27, 1.59], [2.57, 2.33, 3.36], [6.44, 2.86, 11.05], [8.51, 5.15, 6.51]], "Si": [[7.85, 3.58, 0.34], [1.99, 6.75, 0.47], [0.51, 3.2, 9.4], [1.27, 6.74, 8.55], [3.76, 10.41, 3.85], [4.82, 2.98, 11.0], [3.35, 1.59, 2.19], [7.82, 4.42, 3.31], [5.41, 1.74, 7.1], [4.87, 5.81, 0.35], [0.17, 4.68, 1.14], [6.04, 8.73, 3.09], [1.28, 8.96, 4.35], [9.61, 5.52, 5.33], [3.18, 8.92, 8.06], [7.06, 10.83, 8.66], [5.39, 5.82, 3.23]], "Zr": [[9.65, 1.8, 2.65], [6.39, 8.0, 7.63], [10.44, 0.04, 9.19], [9.2, 9.62, 3.16], [1.14, 3.43, 4.17], [10.26, 2.34, 6.43], [5.16, 8.82, 10.87], [3.36, 6.7, 5.71], [7.56, 0.04, 5.35], [6.35, 5.01, 6.56], [10.07, 8.55, 6.67], [2.02, 0.47, 6.54], [2.63, 0.49, 10.19], [8.84, 5.94, 8.68], [2.72, 3.89, 7.02], [8.35, 6.68, 0.78], [1.03, 10.02, 1.46]]}}, "density": {"method": "The volume that VASP's r²SCAN+rVV10 gave after the learned potential's quench.", "known_error": "It was 4% from the measured density (root mean square) in 45 oxide glasses and dense films.", "g_per_cm3": 3.81}, "thermal_conductivity": {"method": "Calculated by the harmonic theory of Allen and Feldman, in r²SCAN+rVV10 without spin, by our plane-wave PAW DFT code. That relaxed the cell's atoms again at its volume, to 0.003 eV/Å, and found its force constants by perturbation theory, at 500 eV and Γ. They were interpolated to 4×4×4 wavevectors, with the long-ranged forces of the Born charges. A mode's diffusivity sums its couplings to the others by the heat flux, and we gave that sum's delta function a Gaussian's standard deviation of 1.3 meV, which is four spacings of the lower half of the modes. The modes have Bose–Einstein statistics, and the structure is frozen at every temperature. Anharmonicity, the long free paths of sound waves, any electrons' heat and a film's interfaces are left out.", "known_error": "It usually reads low, and it failed its check on films. For about 55 bulk oxide glasses at room temperature, it gave a median 0.8 of the measured value, and 0.65 to 1.1 for eight in ten. About a quarter of those were measured as diffusivities, which we multiplied by our own heat capacities. For 19 oxide and nitride films the median was 0.8 too, but that range was 0.5 to 1.6, and it predicted the changes between one laboratory's films no better than assuming none. In–Zn and In–Ga–Zn oxides read 0.45 to 0.75, and no oxide of Hf or Zr could be checked. Other temperatures are nearly unchecked, and the cold values can be much lower still, as Si₃N₄'s was at 100 K.", "cautions": ["Some of these results are doubtful; see the notes after them."], "at_300_k_w_per_m_k": 0.81, "along_x_y_and_z_at_300_k_w_per_m_k": [0.88, 0.821, 0.729], "by_temperature_w_per_m_k": {"100 K": 0.418, "150 K": 0.572, "200 K": 0.678, "250 K": 0.754, "300 K": 0.81, "400 K": 0.886, "500 K": 0.932, "600 K": 0.962}, "notes_on_the_results": {"cautions": ["In this cell, some interpolated modes away from Γ are imaginary, and are left out."]}}, "dielectric_response": {"method": "Perturbation theory in r²SCAN+rVV10 by our DFT code, on a shifted 2×2×2 mesh, with the ions' part from the harmonic modes at Γ. One soft mode can dominate that part in a cell.", "known_error": "These weren't themselves checked against measurements. In 356 oxide cells both constants were a median 2% above those of a method in VASP, whose static constant erred by about 25% against measured oxides. That one was 1.6 to 1.8 times too high for five of nine films with much La or Zr, and only 0.4 to 0.6 of the four highest measured constants, those of Nb₂O₅, SrTa₂O₆, LaLuO₃ and a bismuth borate.", "electronic_dielectric_constant": 3.3, "static_dielectric_constant": 11.2, "mean_born_charges_e": {"O": -2.1, "Si": 3.57, "Zr": 4.84}}, "run_times": ["r²SCAN+rVV10 relaxation, perturbation theory with a field and Allen–Feldman sums in our DFT code (102 atoms): 461 s on 16 vCPUs (AMD EPYC)."]}